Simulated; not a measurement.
{"formula": "MgIrO4", "space_group": "Pnc2", "property": "Mössbauer parameters", "of": {"nucleus": "193Ir"}, "method": {"name": "r²SCAN", "program": "dft", "known_error": "These runs use the DFT code's usual PAW data, as the ground state did."}, "notes": ["The hyperfine field rests on the calculated magnetic order, leaves out its orbital and dipolar parts, which can be as large, and isn't given as a value. It has hardly been tested at this nucleus, and may be several times off.", "Spin–orbit coupling is left out, which can move the gradients at and beside Ir. In our tests it moved some heavy elements' by next to nothing, and Bi's in Bi₂Se₃ by over half.", "The gradients are those of the magnetic state, whose order, uneven filling of the orbitals or slight distortion can give a site a gradient or an asymmetry that the structure's symmetry forbids.", "The gradient at Ir depends on how its open d shell is filled, which spin–orbit coupling, left out here, can change. In our tests on four salts of Fe with nearly degenerate d orbitals, the splittings were mostly 1.6 to 3 times too large.", "The remaining notes are on the crystal's structure and ground state.", "Without a U, r²SCAN can turn an insulating oxide or halide with moments into a metal.", "The magnetic orders were compared without spin–orbit coupling, which is strong on Ir, and can change which is lowest.", "r²SCAN can give a metal moments that are too large, or that the real one lacks, and can choose the wrong order."], "caution": "The crystal's structure or ground state is in some doubt; see the notes after the results.", "structure": {"cell": {"a": 5.171, "b": 4.481, "c": 5.521}, "sites": [["Mg", "2a", 0, 0, 0], ["Ir", "2b", 0.5, 0, 0.2959], ["O", "4c", 0.1894, 0.2141, 0.2828], ["O", "4c", 0.3434, 0.745, 0.542]], "relaxed_in": "r²SCAN", "starting_structure": "a calculated one from the Alexandria database"}, "values": {"sites": {"Ir": {"isomer_shift_mm_per_s": 0.49, "quadrupole_splitting_mm_per_s": -4.99, "Vzz_1e21_V_per_m2": -32.3, "asymmetry": 0.1, "Vzz_axis": "towards a neighbouring O", "contact_hyperfine_field_T": null}}}, "ground_state": {"method": "r²SCAN", "program": "dft", "energy_above_hull_meV_per_atom": 53, "magnetic_order": "antiferromagnetic"}, "notes_on_the_results": {"notes": ["The parameters are for atoms at rest. Velocities are for the γ ray of 73 keV. The splitting has the sign of eQVzz, for the ground level's tabulated quadrupole moment Q of +751 mb (Stone, IAEA, INDC(NDS)-0833, 2021).", "At Ir the calculation gives a contact hyperfine field of size 65.9 T.", "By Löwdin's projections in the DFT code, Ir's d orbitals hold 6.61 electrons, and dxy + dx²−y² − (dxz + dyz)/2 − dz² is +0.01, with z along the axis of Vzz. These counts move charge from anions to cations, so they compare only between sites with like neighbours, and to about 0.03 electron. A positive imbalance makes Vzz more positive, but uneven p orbitals, which aren't counted, often outweigh it.", "The isomer shift is against Ir metal, from the density at the nucleus by a straight line that is fitted to the measured shifts of 7 sites. So few sites make the known error itself unsure, and five of them are complex ions, which we calculated in salts of our own choice.", "The remaining notes are on the crystal's structure and ground state.", "A non-collinear magnetic order, of which none was calculated, is likely to be lower.", "In its magnetic order, a distortion shifts atoms by up to 0.01 Å, which is averaged out in the structure that is given."]}, "run_times": {"this_property": ["r²SCAN single point with electric field gradients (24 atoms, 720 k-points, spin-polarised): 76 s on 16 vCPUs (Intel Xeon).", "r²SCAN single point with electric field gradients on a coarser k-mesh as a check (24 atoms, 360 k-points, spin-polarised): 2.0 min on 16 vCPUs (Intel Xeon).", "r²SCAN single point (24 atoms, 360 k-points, spin-polarised): 94 s on 16 vCPUs (AMD EPYC).", "Together these used 78 vCPU-minutes."]}}